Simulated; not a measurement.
{"material": "Al₀.₀₆₂₅Ga₀.₉₃₇₅P₀.₅Sb₀.₅/Ge on GaAs(110)", "family": "junctions between semiconductors of different families", "design": {"substrate": "GaAs", "face": "110", "first": "Al0.0625Ga0.9375P0.5Sb0.5", "second": "Ge"}, "junction": "Al₀.₀₆₂₅Ga₀.₉₃₇₅P₀.₅Sb₀.₅/Ge on GaAs(110)", "substrate": "GaAs", "face": "110", "method": "VASP. Each layer is strained to the substrate's lattice and relaxed in r²SCAN+rVV10. Its band edges are HSE06's, plus the shift that spin–orbit coupling gives the valence edge in r²SCAN. A superlattice of the two, relaxed in r²SCAN, lines them up. An alloy's conduction edge is the centre of its lowest unfolded valley. Its valence edge comes from the centre of its cell's three top levels, split again by the standard three-band formula, with its parents' calculated splitting under this strain and the cell's own strength of spin–orbit coupling.", "check_against_measurements": {"summary": "Against 14 measured junctions between families, the barrier for holes missed by 0.38 eV on average and by up to 0.75. Ten have germanium or its tin alloy as one side, six of them from one laboratory, and all ten steps came out too large in size. Only two join a III–V to a II–VI, and both came out about 0.2 eV too small. The other two, with silicon and copper chloride, came out 0.6 eV too small, and silicon-rich layers were left out of these rules after that was seen. Ten were measured on (001), where the offset depends on the interface's make-up, and all were calculated on (110). Barriers for electrons missed by 0.34 on average, their changes were no better than predicting none, and the gaps weren't scored.", "properties": {"barrier for holes": {"bar": "missed, with values 0.38 eV off on average against a bar of 0.34, though its error in a change is 0.17 where predicting no change has 0.49", "least_change_taken_as_resolved": "0.65 eV"}}, "failed": {"barrier for electrons": "an error in a change of 0.34 eV, against a bar of 0.17 and 0.33 for predicting no change"}}, "limits": "The atoms are at rest and the interfaces abrupt. Each layer is taken as coherent and uniform, whether or not it could be grown so. This method's gaps are mostly too small, by up to about 0.3 eV in cubic III–V compounds, 0.5 in cubic II–VI ones and 0.9 in ZnO, so it can close a narrow gap that is really open. Real interfaces between families mix and dope each other, which is left out. Against the centre of the top levels in cells of 256 atoms, in r²SCAN without spin–orbit coupling, an alloy's valence edge was mostly within 0.04 eV, but up to 0.12 too low in alloys of very unlike anions, whose highest, partly localised level lay up to 0.18 above it. The small cell also mixes the valleys, so the conduction edge can lie 0.3 eV above the cell's lowest level, and is then uncertain by about 0.1.", "definition": "A barrier is the step in energy that a carrier meets in passing from the first layer into the second, as the mean of the superlattice's two interfaces. For electrons it is the second layer's conduction edge less the first's, and for holes the first layer's valence edge less the second's.", "barriers_eV": {"HSE06": {"electrons": -0.112, "holes": -0.257}, "HSE06 with spin–orbit coupling": {"electrons": -0.112, "holes": -0.242}}, "alignment_as_calculated": "of type I, with both carriers in the second layer, though its smaller barrier is near enough to zero for the method's error to change the type", "first_layer": {"material": "Al0.0625Ga0.9375P0.5Sb0.5", "cell": "one special quasirandom structure of 32 atoms", "unstrained_a_by_Vegards_law_A": 5.775, "mean_strain_in_plane_percent": -2.15, "strain_along_growth_axis_percent": 1.21, "mean_tensile_stress_in_plane_GPa": -3.1, "mean_bond_lengths_A": {"Al–P": 2.349, "Al–Sb": 2.625, "Ga–P": 2.373, "Ga–Sb": 2.589}, "band_gap_eV": {"HSE06": 1.175, "HSE06 with spin–orbit coupling": 1.064}, "HSE06_valleys_above_conduction_edge_eV": {"X": [0.47, 0.48, 0.0], "Δ": [0.37, 0.38, 0.01], "L": [0.51, 0.51, 0.13, 0.1], "Γ": [0.39]}, "splitting_of_top_two_valence_bands_from_its_parents_under_this_strain_eV": 0.144, "small_cells_own_highest_level_above_the_valence_edge_eV": 0.083, "structure_before_relaxing": {"cell_A": [[7.992, 0.0, 0.0], [0.0, 11.302, 0.0], [0.0, 0.0, 8.274]], "symbols": ["Al", "Sb", "Ga", "Sb", "Ga", "P", "Ga", "P", "Ga", "P", "Ga", "P", "Ga", "P", "Ga", "P", "Ga", "Sb", "Ga", "Sb", "Ga", "Sb", "Ga", "Sb", "Ga", "Sb", "Ga", "Sb", "Ga", "P", "Ga", "P"], "positions_A": [[0.0, 0.0, 1.034], [0.0, 1.413, 3.103], [1.998, 2.826, 3.103], [1.998, 4.238, 1.034], [0.0, 0.0, 5.171], [0.0, 1.413, 7.24], [1.998, 2.826, 7.24], [1.998, 4.238, 5.171], [0.0, 5.651, 1.034], [0.0, 7.064, 3.103], [1.998, 8.476, 3.103], [1.998, 9.889, 1.034], [0.0, 5.651, 5.171], [0.0, 7.064, 7.24], [1.998, 8.476, 7.24], [1.998, 9.889, 5.171], [3.996, 0.0, 1.034], [3.996, 1.413, 3.103], [5.994, 2.826, 3.103], [5.994, 4.238, 1.034], [3.996, 0.0, 5.171], [3.996, 1.413, 7.24], [5.994, 2.826, 7.24], [5.994, 4.238, 5.171], [3.996, 5.651, 1.034], [3.996, 7.064, 3.103], [5.994, 8.476, 3.103], [5.994, 9.889, 1.034], [3.996, 5.651, 5.171], [3.996, 7.064, 7.24], [5.994, 8.476, 7.24], [5.994, 9.889, 5.171]]}, "structure_after_relaxing": {"cell_A": [[7.992, 0.0, 0.0], [0.0, 11.302, 0.0], [0.0, 0.0, 8.266]], "symbols": ["Al", "Sb", "Ga", "Sb", "Ga", "P", "Ga", "P", "Ga", "P", "Ga", "P", "Ga", "P", "Ga", "P", "Ga", "Sb", "Ga", "Sb", "Ga", "Sb", "Ga", "Sb", "Ga", "Sb", "Ga", "Sb", "Ga", "P", "Ga", "P"], "positions_A": [[0.167, 0.008, 0.858], [0.051, 1.336, 3.132], [1.989, 3.018, 3.296], [1.958, 4.286, 1.002], [0.016, -0.139, 5.293], [0.082, 1.312, 7.163], [1.857, 2.847, 7.075], [1.928, 4.328, 5.239], [0.017, 5.964, 1.04], [0.057, 7.133, 3.151], [1.876, 8.604, 3.106], [1.93, 9.776, 0.986], [0.116, 5.822, 5.179], [0.032, 7.127, 7.198], [1.976, 8.486, 7.21], [1.959, 9.794, 5.198], [3.8, -0.141, 1.036], [3.929, 1.326, 3.158], [5.982, 2.846, 3.089], [6.048, 4.299, 0.967], [3.998, -0.292, 5.179], [3.963, 1.328, 7.191], [6.179, 2.667, 7.226], [6.018, 4.285, 5.218], [3.994, 5.825, 0.836], [3.978, 7.092, 3.132], [6.155, 8.491, 3.268], [6.017, 9.819, 1.011], [3.834, 5.672, 5.334], [3.949, 7.146, 7.167], [5.999, 8.366, 7.099], [6.048, 9.798, 5.223]]}}, "second_layer": {"material": "Ge", "cell": "four atoms", "unstrained_a_by_Vegards_law_A": 5.65, "mean_strain_in_plane_percent": 0.02, "strain_along_growth_axis_percent": 0.04, "mean_tensile_stress_in_plane_GPa": -0.0, "mean_bond_lengths_A": {"Ge–Ge": 2.447}, "band_gap_eV": {"HSE06": 0.806, "HSE06 with spin–orbit coupling": 0.711}, "HSE06_valleys_above_conduction_edge_eV": {"L": [0.0, 0.0, -0.0, -0.0], "Γ": [0.08], "Δ": [0.24, 0.24, 0.24], "X": [0.44, 0.44, 0.44]}, "r2SCAN_splitting_of_top_two_valence_bands_eV": 0.002, "structure_before_relaxing": {"cell_A": [[3.996, 0.0, 0.0], [0.0, 5.651, 0.0], [0.0, 0.0, 3.995]], "symbols": ["Ge", "Ge", "Ge", "Ge"], "positions_A": [[0.0, 0.0, 0.999], [0.0, 1.413, 2.996], [1.998, 2.826, 2.996], [1.998, 4.238, 0.999]]}, "structure_after_relaxing": {"cell_A": [[3.996, 0.0, 0.0], [0.0, 5.651, 0.0], [0.0, 0.0, 3.997]], "symbols": ["Ge", "Ge", "Ge", "Ge"], "positions_A": [[0.0, 0.0, 0.999], [-0.0, 1.413, 2.998], [1.998, 2.826, 2.998], [1.998, 4.238, 0.999]]}}, "superlattice_before_relaxing": {"cell_A": [[7.992, 0.0, 0.0], [0.0, 11.302, 0.0], [0.0, 0.0, 32.52]], "symbols": ["Al", "Sb", "Ga", "Sb", "Ga", "P", "Ga", "P", "Ga", "P", "Ga", "P", "Ga", "P", "Ga", "P", "Ga", "Sb", "Ga", "Sb", "Ga", "Sb", "Ga", "Sb", "Ga", "Sb", "Ga", "Sb", "Ga", "P", "Ga", "P", "Al", "Sb", "Ga", "Sb", "Ga", "P", "Ga", "P", "Ga", "P", "Ga", "P", "Ga", "P", "Ga", "P", "Ga", "Sb", "Ga", "Sb", "Ga", "Sb", "Ga", "Sb", "Ga", "Sb", "Ga", "Sb", "Ga", "P", "Ga", "P", "Ge", "Ge", "Ge", "Ge", "Ge", "Ge", "Ge", "Ge", "Ge", "Ge", "Ge", "Ge", "Ge", "Ge", "Ge", "Ge", "Ge", "Ge", "Ge", "Ge", "Ge", "Ge", "Ge", "Ge", "Ge", "Ge", "Ge", "Ge", "Ge", "Ge", "Ge", "Ge", "Ge", "Ge", "Ge", "Ge", "Ge", "Ge", "Ge", "Ge", "Ge", "Ge", "Ge", "Ge", "Ge", "Ge", "Ge", "Ge", "Ge", "Ge", "Ge", "Ge", "Ge", "Ge", "Ge", "Ge", "Ge", "Ge", "Ge", "Ge", "Ge", "Ge", "Ge", "Ge"], "positions_A": [[0.167, 0.008, 0.858], [0.051, 1.336, 3.132], [1.989, 3.018, 3.296], [1.958, 4.286, 1.002], [0.016, 11.163, 5.293], [0.082, 1.312, 7.163], [1.857, 2.847, 7.075], [1.928, 4.328, 5.239], [0.017, 5.964, 1.04], [0.057, 7.133, 3.151], [1.876, 8.604, 3.106], [1.93, 9.776, 0.986], [0.116, 5.822, 5.179], [0.032, 7.127, 7.198], [1.976, 8.486, 7.21], [1.959, 9.794, 5.198], [3.8, 11.161, 1.036], [3.929, 1.326, 3.158], [5.982, 2.846, 3.089], [6.048, 4.299, 0.967], [3.998, 11.01, 5.179], [3.963, 1.328, 7.191], [6.179, 2.667, 7.226], [6.018, 4.285, 5.218], [3.994, 5.825, 0.836], [3.978, 7.092, 3.132], [6.155, 8.491, 3.268], [6.017, 9.819, 1.011], [3.834, 5.672, 5.334], [3.949, 7.146, 7.167], [5.999, 8.366, 7.099], [6.048, 9.798, 5.223], [0.167, 0.008, 9.125], [0.051, 1.336, 11.398], [1.989, 3.018, 11.562], [1.958, 4.286, 9.269], [0.016, 11.163, 13.559], [0.082, 1.312, 15.429], [1.857, 2.847, 15.341], [1.928, 4.328, 13.505], [0.017, 5.964, 9.307], [0.057, 7.133, 11.417], [1.876, 8.604, 11.372], [1.93, 9.776, 9.252], [0.116, 5.822, 13.446], [0.032, 7.127, 15.464], [1.976, 8.486, 15.476], [1.959, 9.794, 13.464], [3.8, 11.161, 9.302], [3.929, 1.326, 11.424], [5.982, 2.846, 11.356], [6.048, 4.299, 9.234], [3.998, 11.01, 13.446], [3.963, 1.328, 15.457], [6.179, 2.667, 15.493], [6.018, 4.285, 13.484], [3.994, 5.825, 9.103], [3.978, 7.092, 11.398], [6.155, 8.491, 11.535], [6.017, 9.819, 9.277], [3.834, 5.672, 13.6], [3.949, 7.146, 15.433], [5.999, 8.366, 15.365], [6.048, 9.798, 13.49], [0.0, 0.0, 17.532], [0.0, 1.413, 19.53], [1.998, 2.826, 19.53], [1.998, 4.238, 17.532], [0.0, 0.0, 21.529], [0.0, 1.413, 23.527], [1.998, 2.826, 23.527], [1.998, 4.238, 21.529], [0.0, 0.0, 25.525], [0.0, 1.413, 27.524], [1.998, 2.826, 27.524], [1.998, 4.238, 25.525], [0.0, 0.0, 29.522], [0.0, 1.413, 31.521], [1.998, 2.826, 31.521], [1.998, 4.238, 29.522], [0.0, 5.651, 17.532], [0.0, 7.064, 19.53], [1.998, 8.477, 19.53], [1.998, 9.889, 17.532], [0.0, 5.651, 21.529], [0.0, 7.064, 23.527], [1.998, 8.477, 23.527], [1.998, 9.889, 21.529], [0.0, 5.651, 25.525], [0.0, 7.064, 27.524], [1.998, 8.477, 27.524], [1.998, 9.889, 25.525], [0.0, 5.651, 29.522], [0.0, 7.064, 31.521], [1.998, 8.477, 31.521], [1.998, 9.889, 29.522], [3.996, 0.0, 17.532], [3.996, 1.413, 19.53], [5.994, 2.826, 19.53], [5.994, 4.238, 17.532], [3.996, 0.0, 21.529], [3.996, 1.413, 23.527], [5.994, 2.826, 23.527], [5.994, 4.238, 21.529], [3.996, 0.0, 25.525], [3.996, 1.413, 27.524], [5.994, 2.826, 27.524], [5.994, 4.238, 25.525], [3.996, 0.0, 29.522], [3.996, 1.413, 31.521], [5.994, 2.826, 31.521], [5.994, 4.238, 29.522], [3.996, 5.651, 17.532], [3.996, 7.064, 19.53], [5.994, 8.477, 19.53], [5.994, 9.889, 17.532], [3.996, 5.651, 21.529], [3.996, 7.064, 23.527], [5.994, 8.477, 23.527], [5.994, 9.889, 21.529], [3.996, 5.651, 25.525], [3.996, 7.064, 27.524], [5.994, 8.477, 27.524], [5.994, 9.889, 25.525], [3.996, 5.651, 29.522], [3.996, 7.064, 31.521], [5.994, 8.477, 31.521], [5.994, 9.889, 29.522]]}, "superlattice_after_relaxing": {"cell_A": [[7.992, 0.0, 0.0], [0.0, 11.302, 0.0], [0.0, 0.0, 32.52]], "symbols": ["Al", "Sb", "Ga", "Sb", "Ga", "P", "Ga", "P", "Ga", "P", "Ga", "P", "Ga", "P", "Ga", "P", "Ga", "Sb", "Ga", "Sb", "Ga", "Sb", "Ga", "Sb", "Ga", "Sb", "Ga", "Sb", "Ga", "P", "Ga", "P", "Al", "Sb", "Ga", "Sb", "Ga", "P", "Ga", "P", "Ga", "P", "Ga", "P", "Ga", "P", "Ga", "P", "Ga", "Sb", "Ga", "Sb", "Ga", "Sb", "Ga", "Sb", "Ga", "Sb", "Ga", "Sb", "Ga", "P", "Ga", "P", "Ge", "Ge", "Ge", "Ge", "Ge", "Ge", "Ge", "Ge", "Ge", "Ge", "Ge", "Ge", "Ge", "Ge", "Ge", "Ge", "Ge", "Ge", "Ge", "Ge", "Ge", "Ge", "Ge", "Ge", "Ge", "Ge", "Ge", "Ge", "Ge", "Ge", "Ge", "Ge", "Ge", "Ge", "Ge", "Ge", "Ge", "Ge", "Ge", "Ge", "Ge", "Ge", "Ge", "Ge", "Ge", "Ge", "Ge", "Ge", "Ge", "Ge", "Ge", "Ge", "Ge", "Ge", "Ge", "Ge", "Ge", "Ge", "Ge", "Ge", "Ge", "Ge", "Ge", "Ge"], "positions_A": [[0.169, -0.029, 0.923], [0.065, 1.245, 3.222], [1.997, 2.928, 3.375], [1.974, 4.237, 1.105], [0.016, 11.089, 5.379], [0.08, 1.25, 7.234], [1.855, 2.782, 7.133], [1.928, 4.264, 5.301], [0.009, 5.907, 1.147], [0.063, 7.078, 3.232], [1.888, 8.555, 3.157], [1.974, 9.787, 1.037], [0.119, 5.765, 5.248], [0.03, 7.06, 7.257], [1.98, 8.409, 7.257], [1.958, 9.726, 5.256], [3.816, 11.249, 0.916], [3.921, 1.234, 3.172], [5.985, 2.729, 3.12], [6.028, 4.24, 1.035], [3.997, 10.937, 5.214], [3.964, 1.269, 7.22], [6.18, 2.608, 7.253], [6.025, 4.215, 5.231], [3.996, 5.784, 0.944], [3.972, 7.03, 3.229], [6.146, 8.422, 3.324], [5.995, 9.836, 1.096], [3.839, 5.599, 5.41], [3.953, 7.07, 7.239], [5.998, 8.299, 7.158], [6.047, 9.729, 5.281], [0.169, -0.055, 9.191], [0.058, 1.26, 11.474], [1.99, 2.949, 11.618], [1.956, 4.214, 9.327], [0.008, 11.101, 13.65], [0.035, 1.296, 15.51], [1.843, 2.845, 15.461], [1.926, 4.259, 13.554], [0.014, 5.891, 9.352], [0.058, 7.08, 11.439], [1.873, 8.555, 11.391], [1.933, 9.718, 9.28], [0.114, 5.76, 13.445], [0.019, 7.054, 15.462], [1.993, 8.41, 15.484], [1.951, 9.717, 13.482], [3.801, 11.103, 9.337], [3.925, 1.252, 11.474], [5.986, 2.76, 11.392], [6.047, 4.223, 9.274], [3.996, 10.93, 13.502], [3.976, 1.331, 15.459], [6.162, 2.714, 15.598], [6.029, 4.219, 13.502], [3.993, 5.751, 9.172], [3.972, 7.037, 11.457], [6.152, 8.43, 11.579], [6.016, 9.762, 9.326], [3.846, 5.595, 13.642], [3.972, 7.044, 15.502], [5.997, 8.373, 15.489], [6.048, 9.72, 13.543], [0.014, 0.015, 17.495], [-0.003, 1.499, 19.453], [1.997, 2.913, 19.454], [1.972, 4.285, 17.418], [0.003, 0.071, 21.449], [0.004, 1.474, 23.457], [1.998, 2.892, 23.475], [2.003, 4.299, 21.472], [0.001, 0.067, 25.46], [-0.004, 1.493, 27.445], [1.996, 2.901, 27.464], [1.996, 4.315, 25.467], [0.001, 0.076, 29.429], [0.026, 1.404, 31.461], [1.986, 2.83, 31.388], [2.0, 4.32, 29.461], [0.002, 5.731, 17.454], [-0.005, 7.131, 19.476], [1.992, 8.525, 19.491], [1.986, 9.866, 17.458], [-0.001, 5.702, 21.471], [0.002, 7.135, 23.469], [1.997, 8.552, 23.487], [2.003, 9.958, 21.48], [-0.0, 5.73, 25.484], [-0.007, 7.119, 27.511], [1.996, 8.526, 27.515], [1.994, 9.947, 25.506], [0.002, 5.716, 29.535], [0.01, 7.126, 31.553], [1.987, 8.555, 31.506], [1.997, 9.98, 29.496], [3.989, -0.07, 17.634], [4.0, 1.494, 19.505], [5.995, 2.925, 19.489], [6.022, 4.275, 17.448], [3.995, 0.082, 21.498], [3.993, 1.476, 23.499], [5.995, 2.885, 23.494], [5.991, 4.297, 21.503], [3.994, 0.06, 25.488], [3.997, 1.494, 27.466], [5.993, 2.912, 27.472], [5.995, 4.317, 25.475], [3.992, 0.083, 29.453], [3.964, 1.406, 31.495], [6.003, 2.772, 31.398], [5.986, 4.304, 29.49], [3.995, 5.683, 17.439], [4.004, 7.124, 19.444], [6.004, 8.547, 19.482], [6.009, 9.871, 17.437], [3.998, 5.716, 21.455], [3.994, 7.138, 23.454], [5.995, 8.549, 23.47], [5.991, 9.964, 21.475], [3.995, 5.725, 25.454], [4.0, 7.123, 27.464], [5.993, 8.541, 27.474], [5.996, 9.953, 25.474], [3.987, 5.73, 29.474], [3.977, 7.137, 31.473], [5.995, 8.477, 31.378], [5.992, 9.979, 29.452]]}, "run_times": ["r²SCAN+rVV10 relaxation of a strained layer in VASP, 2 runs (4 to 32 atoms): 121 to 2,360 s each on 16 vCPUs (AMD EPYC, Intel Xeon).", "r²SCAN and HSE06 levels of a strained layer in VASP, 2 runs (4 to 32 atoms): 413 to 2,521 s each on 16 vCPUs (AMD EPYC).", "r²SCAN levels of a strained layer, without and with spin–orbit coupling, in VASP, 2 runs (4 to 32 atoms): 45 to 738 s each on 16 vCPUs (AMD EPYC).", "r²SCAN relaxation of the superlattice in VASP (128 atoms): 3,069 s on 60 vCPUs (AMD EPYC)."]}